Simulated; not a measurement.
{"material": "amorphous Si₃₁In₁₁Te₅₈", "family": "selector and phase-change alloys", "design": {"base": "Te", "second": "In", "second_percent": 11, "third": "Si", "third_percent": 31, "fourth": null, "fourth_percent": 0}, "nominal_atomic_percent": {"In": 11.0, "Si": 31.0, "Te": 58.0}, "method": "One cell of this glass, which learned potentials quenched from the melt and DFT then relaxed. One cell's values scatter about the glass's. The melts were cooled under a load, which was chosen to bring six trial glasses near their measured densities. So fast a quench leaves more disorder than a real glass has, and the composition may really crystallise or unmix. VASP then calculated the cells in r²SCAN+rVV10 at one k-point, without spin. A cell counts as relaxed if no force is over 0.15 eV/Å. A learned potential proposes how the ions follow a strain or a field, and directions in which it slides are pinned. That can leave one cell's modulus a fifth too high. The moduli are Voigt's averages, an upper bound. Neighbours are counted within 0.4 Å of the sum of their covalent radii but not across four-membered rings, and their means are over the atoms. The mean bond length averages each kind of bond's median. The formation energy is from the elements' crystals and molecules, whose runs had their own cutoff and k-meshes, with no correction. The electrons' responses are plain r²SCAN's. The spectrum is of independent electrons on a finer mesh, with the empty bands raised by HSE06's shift. Tauc's line is fitted where α is 100,000 to 400,000 per cm. The index is at 1550 nm, from that spectrum alone. The index leaves out the defects' absorption, below the Tauc gap or under 0.25 eV in r²SCAN. A nearly gapless cell's index can be a fifth from the others'.", "check_against_measurements": {"summary": "Against measurements on chalcogenide films and glasses, this method's mean error, and its root-mean-square error in a change, were: density 3% low and 4% (32 cases, and 1 with no value); Young's modulus 14% low and 20% (32 cases); index 7% high and 11% (18 cases); dielectric constant κ 4% high and 24% (8 cases, and 2 with no value); Tauc gap 22% low and 29% (27 cases). Over amorphous materials of all sorts, they were 1% high and 2% for 50 bond lengths, and 1% high and 13% for 53 coordination numbers. Between like materials the Tauc gap did no better than predicting no change. There were too few cases to judge dielectric constant κ. No formation energy or thermal conductivity was compared.", "properties": {"density": {"bar": "met", "least_change_taken_as_resolved": "10%"}, "Young's modulus": {"bar": "missed, with an error in a change of 20%, against a bar of 13% and 44% for predicting no change", "least_change_taken_as_resolved": "22%"}, "refractive index": {"bar": "missed, with an error in a change of 11%, against a bar of 3.5% and 22% for predicting no change", "least_change_taken_as_resolved": "13%"}, "mean bond length": {"bar": "missed, with an error in a change of 2.7% among films, against a bar of 2% and 22% for predicting no change", "least_change_taken_as_resolved": "4%"}, "mean coordination number": {"bar": "missed, with an error in a change of 13% (15% among films), against a bar of 10% and 69% for predicting no change", "least_change_taken_as_resolved": "17%"}}, "failed": {"Tauc gap, between like materials": "an error in a change of 29%, against a bar of 9% and 24% for predicting no change"}}, "atoms_in_the_cell": {"In": 12, "Si": 32, "Te": 60}, "density_g_per_cm3": 4.637, "youngs_modulus_gpa": 22.221, "mean_coordination": 2.923, "mean_bond_length_angstrom": 2.597, "formation_energy_ev_per_atom": -0.068, "static_dielectric_constant": 12.114, "refractive_index": 3.097, "tauc_gap_ev": 1.114, "bulk_modulus_gpa": 17.188, "shear_modulus_gpa": 8.65, "electronic_dielectric_constant": 8.928, "hse06_gap_between_levels_at_gamma_ev": 1.138, "failures": [], "structure_from_the_learned_potential": {"cubic_cell_side_angstrom": 15.269, "positions_angstrom": {"In": [[10.78, 10.643, 9.592], [14.978, 9.274, 3.743], [11.519, 4.298, 1.28], [14.408, 5.522, 14.541], [12.946, 6.916, 5.808], [1.187, 11.173, 6.882], [4.514, 4.14, 5.241], [13.913, 2.247, 4.711], [2.54, 12.637, 10.433], [5.014, 13.337, 7.795], [14.094, 1.504, 0.304], [0.027, 3.749, 11.157]], "Si": [[13.894, 1.436, 8.33], [5.197, 3.353, 1.713], [7.356, 2.723, 12.902], [11.095, 12.032, 1.307], [4.818, 5.492, 9.011], [9.244, 10.744, 1.87], [2.8, 13.492, 14.358], [10.014, 12.088, 13.123], [1.59, 14.222, 0.984], [8.426, 9.231, 0.28], [3.714, 0.778, 3.785], [1.938, 12.551, 2.604], [13.148, 3.635, 7.838], [12.345, 0.184, 9.57], [6.164, 2.03, 9.64], [6.729, 7.887, 1.115], [6.204, 11.788, 0.284], [10.509, 11.501, 5.256], [11.048, 3.124, 10.582], [3.928, 9.526, 9.36], [7.927, 3.548, 9.384], [12.227, 11.211, 13.07], [2.367, 1.014, 1.867], [4.311, 8.686, 7.19], [6.923, 4.153, 0.296], [7.355, 7.609, 9.019], [7.037, 5.382, 8.282], [2.509, 10.619, 1.293], [11.045, 3.873, 6.875], [9.943, 2.663, 8.543], [8.172, 6.049, 0.916], [4.763, 10.045, 1.069]], "Te": [[9.695, 7.311, 14.541], [1.407, 8.42, 1.73], [4.84, 8.081, 14.707], [11.142, 2.682, 4.682], [9.279, 8.273, 10.393], [2.189, 13.738, 7.829], [2.14, 14.706, 12.256], [3.673, 2.179, 0.055], [0.445, 2.603, 2.471], [1.334, 6.254, 10.978], [7.571, 12.59, 2.213], [3.291, 10.007, 5.389], [8.864, 12.354, 6.924], [11.635, 1.542, 1.465], [6.337, 0.567, 7.652], [7.708, 10.738, 13.621], [12.52, 7.826, 3.057], [15.222, 12.1, 4.139], [12.137, 10.73, 7.014], [4.013, 5.287, 2.741], [13.733, 13.247, 12.52], [3.865, 13.49, 3.991], [0.439, 3.045, 13.835], [4.043, 3.404, 10.142], [6.789, 8.961, 6.981], [12.674, 9.436, 11.398], [9.719, 9.446, 3.994], [7.193, 4.631, 5.916], [11.844, 4.746, 13.79], [1.514, 9.981, 9.945], [15.244, 8.445, 6.427], [13.42, 13.157, 9.742], [6.466, 12.471, 5.573], [9.432, 12.85, 10.834], [10.365, 13.835, 14.914], [5.685, 4.561, 13.354], [5.167, 7.549, 10.61], [14.804, 4.621, 6.223], [5.247, 13.979, 14.836], [5.312, 11.548, 10.131], [12.857, 4.902, 10.096], [6.668, 0.671, 11.691], [5.76, 8.998, 3.15], [11.471, 13.204, 3.556], [10.231, 0.205, 8.16], [12.808, 10.485, 0.181], [14.432, 14.028, 0.457], [9.451, 5.279, 2.904], [2.047, 11.113, 14.111], [2.798, 1.972, 5.804], [6.082, 1.593, 3.332], [14.07, 5.559, 2.158], [14.293, 0.001, 6.304], [3.219, 6.311, 7.234], [0.833, 1.735, 9.447], [8.389, 2.139, 15.07], [11.942, 1.175, 11.882], [0.81, 7.443, 13.45], [10.492, 6.326, 6.938], [8.986, 4.344, 11.625]]}}, "structure_relaxed_by_dft": {"cubic_cell_side_angstrom": 15.265, "positions_angstrom": {"In": [[10.811, 10.574, 9.593], [15.018, 9.303, 3.754], [11.486, 4.229, 1.339], [14.352, 5.583, 14.542], [12.994, 6.907, 5.775], [0.532, 11.483, 7.219], [4.384, 4.284, 5.309], [13.912, 2.121, 4.704], [2.601, 12.713, 10.39], [5.157, 13.383, 7.8], [14.145, 1.521, 0.291], [0.015, 3.748, 11.121]], "Si": [[13.897, 1.382, 8.336], [5.2, 3.389, 1.713], [7.41, 2.714, 12.853], [11.119, 12.028, 1.324], [4.809, 5.455, 9.023], [9.252, 10.759, 1.855], [2.825, 13.544, 14.341], [9.999, 12.064, 13.138], [1.638, 14.224, 0.987], [8.422, 9.26, 0.276], [3.792, 0.784, 3.771], [1.962, 12.549, 2.603], [13.147, 3.558, 7.817], [12.319, 0.159, 9.543], [6.279, 2.028, 9.527], [6.722, 7.936, 1.139], [6.17, 11.799, 0.266], [10.541, 11.388, 5.278], [11.043, 3.088, 10.578], [3.877, 9.541, 9.427], [7.968, 3.626, 9.304], [12.201, 11.176, 13.085], [2.409, 1.005, 1.876], [4.167, 8.77, 7.223], [6.894, 4.196, 0.255], [7.281, 7.644, 8.977], [7.005, 5.423, 8.227], [2.503, 10.639, 1.291], [11.049, 3.831, 6.858], [9.957, 2.656, 8.538], [8.134, 6.073, 0.919], [4.741, 10.062, 1.078]], "Te": [[9.742, 7.34, 14.611], [1.414, 8.428, 1.701], [4.857, 8.124, 14.696], [11.127, 2.588, 4.697], [9.236, 8.272, 10.336], [2.459, 13.976, 7.904], [2.146, 14.76, 12.258], [3.695, 2.17, 0.052], [0.491, 2.586, 2.498], [1.305, 6.27, 10.955], [7.572, 12.609, 2.166], [3.027, 10.243, 5.675], [8.884, 12.133, 6.997], [11.686, 1.465, 1.483], [6.514, 0.618, 7.506], [7.678, 10.729, 13.602], [12.512, 7.81, 3.005], [15.123, 12.131, 3.908], [12.141, 10.427, 6.985], [3.93, 5.287, 2.726], [13.752, 13.169, 12.488], [3.882, 13.498, 4.032], [0.431, 3.13, 13.827], [4.097, 3.296, 10.072], [6.664, 9.008, 6.954], [12.634, 9.349, 11.472], [9.67, 9.41, 3.954], [7.124, 4.567, 5.897], [11.788, 4.725, 13.853], [1.525, 10.049, 10.121], [0.067, 8.312, 6.353], [13.491, 13.16, 9.714], [6.55, 12.499, 5.54], [9.54, 12.85, 10.829], [10.377, 13.838, 14.908], [5.657, 4.475, 13.28], [5.192, 7.484, 10.624], [14.785, 4.521, 6.169], [5.274, 14.023, 14.865], [5.323, 11.541, 10.142], [12.836, 4.882, 10.04], [6.859, 0.661, 11.564], [5.674, 8.966, 3.17], [11.44, 13.164, 3.62], [10.145, 0.186, 8.179], [12.846, 10.495, 0.195], [14.477, 14.04, 0.456], [9.352, 5.181, 2.901], [2.068, 11.157, 14.105], [2.864, 1.951, 5.797], [6.146, 1.652, 3.303], [14.061, 5.55, 2.176], [14.29, 15.149, 6.342], [3.141, 6.284, 7.301], [0.861, 1.749, 9.414], [8.415, 2.207, 15.061], [11.931, 1.135, 11.877], [0.757, 7.485, 13.419], [10.541, 6.289, 6.944], [9.008, 4.383, 11.582]]}}, "run_times": ["melt and quench on a learned NEP in LAMMPS, and an anneal on PET-MAD-S 1.6, 6 runs (96 to 104 atoms): 879 to 958 s each on 4 vCPUs (AMD EPYC).", "r²SCAN+rVV10 relaxation in VASP, 6 runs (96 to 104 atoms): 585 to 1,510 s each on 16 vCPUs (AMD EPYC, Intel Xeon).", "r²SCAN response to a field in VASP, with no result: 87 s on 16 vCPUs (AMD EPYC).", "r²SCAN+rVV10 elastic constants in VASP, 6 runs (96 to 104 atoms): 825 to 1,290 s each on 16 vCPUs (AMD EPYC, Intel Xeon).", "HSE06 levels in VASP, 4 runs (96 to 104 atoms): 154 to 250 s each on 16 vCPUs (AMD EPYC).", "r²SCAN optical spectrum in VASP, 4 runs (96 to 104 atoms): 390 to 591 s each on 16 vCPUs (AMD EPYC, Intel Xeon).", "r²SCAN response to a field in VASP, 3 runs (96 to 104 atoms): 906 to 2,755 s each on 16 vCPUs (AMD EPYC, Intel Xeon).", "r²SCAN+rVV10 force constants in VASP, 3 runs (96 to 104 atoms): 577 to 833 s each on 16 vCPUs (AMD EPYC, Intel Xeon)."]}